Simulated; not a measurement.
{"formula": "MoSi2", "space_group": "I4/mmm", "property": "relaxed structure and ground state", "method": {"name": "PBEsol", "program": "VASP 6.6.1", "in_general": "The crystal is relaxed with density functional theory in VASP, a plane-wave PAW code, using PBEsol, a GGA functional, with spin. DFT starts from a learned potential's guess (PET-MAD or PET-OMat) where that lies near the starting structure, and from the starting structure too where the guess goes far. A few collinear magnetic orders are tried wherever a moment survives, and the relaxation keeps the starting symmetry unless such an order lowers it. All this is at 0 K, for perfectly ordered crystals, without zero-point energy, spin–orbit coupling, a Hubbard U or long-range dispersion forces. VASP gives the energies, forces and stresses, and our own optimiser moves the atoms and the cell, with the stress corrected for the finite cutoff."}, "values": {"volume_Å3_per_atom": 13.28, "density_g_per_cm3": 6.34, "formation_energy_eV_per_atom": -0.604, "band_gap_eV": 0.0, "magnetic_order": "none"}, "structure": {"cell": {"a": 3.192, "c": 7.823}, "sites": [["Mo", "2a", 0, 0, 0], ["Si", "4e", 0, 0, 0.3351]], "relaxed_in": "PBEsol", "starting_structure": "a measured one from the Crystallography Open Database", "before_relaxation": {"space_group": "I4/mmm", "cell": {"a": 3.2, "c": 7.861}, "sites": [["Mo", "2a", 0, 0, 0], ["Si", "4e", 0, 0, 0.333]]}}, "measured": ["Measured at an unlisted temperature: a = 3.200 Å and c = 7.861 Å (Zeitschrift für Physikalische Chemie (Leipzig) 128, 39, 1927; COD 1010282). Cells that old were often given in kX units, and so may be 0.2% too short. The relaxed volume is 1.0% smaller. In the measured cell, the relaxed fractional coordinates put every atom within 0.02 Å of its measured place."], "notes_on_the_results": {"notes": ["Relaxed MoSi₂: space group I4/mmm, 3 atoms in the primitive cell, 13.28 Å³ per atom, 6.34 g/cm³", "Neighbours: Mo has 10 Si (8 at 2.60 and 2 at 2.62 Å) and 4 Mo at 3.19 Å. Si has 5 Si (1 at 2.58 and 4 at 2.62 Å) and 5 Mo (4 at 2.60 and 1 at 2.62 Å).", "Formation energy: −0.604 eV per atom, from bcc Mo (space group Im-3m) and Si (space group Fd-3m).", "Magnetism: no moments. No lower state came from starting with parallel spins.", "Band gap (PBEsol): none, so it is a metal. Its electrons could fill whole bands, but these overlap the next by at least 0.92 eV. The density of states at the Fermi level, averaged over about 0.1 eV, is 0.08 per eV per atom."]}, "run_times": {"this_calculation": ["VASP, PBEsol single point, 3 runs (3 atoms, light settings): from 7 s (576 k-points) to 19 s (576 k-points, spin-polarised) on 16 vCPUs (Intel Xeon), summing to 36 s.", "The learned potential PET-OMat, finite-difference Hessian to precondition DFT's relaxation, 2 runs (3 atoms): 10 to 12 s each on 4 vCPUs (Intel Xeon).", "VASP, PBEsol relaxation, 2 runs (3 atoms, 3 steps): 28 s (512 k-points) and 55 s (3,087 k-points) on 16 vCPUs (AMD EPYC).", "VASP, PBEsol single point with band energies (3 atoms, 1,125 k-points, bands at 284 k-points): 22 s on 16 vCPUs (AMD EPYC).", "Together these used 39 vCPU-minutes."]}}